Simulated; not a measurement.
{"formula": "NaHg2InS4", "space_group": "I-42m", "property": "band gap", "method": {"name": "HSE06, without phonons or spin–orbit coupling, but for the values that name the coupling", "program": "dft", "known_error": "In our tests on 150 semiconductors to which it gave 1 to 4 eV, HSE06 missed the measured gap by 0.3 eV on average, and was up to about 1 eV too narrow in ionic ones."}, "notes": ["The change that spin–orbit coupling makes to the gap is from HSE06 made self-consistent with it."], "structure": {"cell": {"a": 6.113, "c": 11.075}, "sites": [["Na", "2a", 0, 0, 0], ["Hg", "4d", 0, 0.5, 0.25], ["In", "2b", 0, 0, 0.5], ["S", "8i", 0.2351, 0.2351, 0.3744]], "relaxed_in": "r²SCAN+rVV10", "starting_structure": "a calculated one from the Alexandria database"}, "values": {"band_gap_eV": 1.57, "gap_type": "direct", "valence_top_at": "Γ", "conduction_bottom_at": "Γ", "least_direct_gap_eV": 1.57, "band_gap_with_spin_orbit_eV": 1.57, "least_direct_gap_with_spin_orbit_eV": 1.57}, "ground_state": {"method": "r²SCAN+rVV10", "program": "dft", "energy_above_hull_meV_per_atom": 71, "band_gap_eV": 0.97, "band_gap_with_spin_orbit_eV": 0.96, "magnetic_order": "none"}, "run_times": {"this_property": ["HSE06 single point with band energies (8 atoms, 75 k-points, bands at 1 k-point): 18 s on 16 vCPUs (Intel Xeon).", "HSE06 single point (8 atoms, 16 k-points): 11 s on 16 vCPUs (Intel Xeon).", "HSE06+SOC single point (8 atoms, 16 k-points): 47 s on 16 vCPUs (AMD EPYC).", "Together these used 20 vCPU-minutes."]}}